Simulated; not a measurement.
{"formula": "PBr7", "space_group": "Pnma", "property": "lattice thermal conductivity", "of": {"temperature_K": 300}, "method": {"name": "the phonons' Boltzmann equation with three-phonon, four-phonon and isotope scattering, and wave-like tunnelling between branches, on forces from r²SCAN+rVV10", "program": "The DFT code, phono3py 4.13 and FourPhonon 1.3, with our own scripts for the force constants", "known_error": "In our tests near 300 K, some in PBEsol, crystals that were too anharmonic for this method or had imaginary modes came out at 0.3 to 4 times the measured value."}, "notes": ["An element's sites are numbered in the order in which the structure lists them.", "Wavevectors q are in the reciprocal axes of the conventional cell.", "The remaining notes are on the crystal's structure and ground state.", "The gap of a halide in r²SCAN+rVV10 is typically 25 to 35% too narrow, by our tests."], "caution": "Some of these results are doubtful; see the notes after them.", "structure": {"cell": {"a": 9.432, "b": 7.595, "c": 14.328}, "sites": [["P", "4c", 0.1124, 0.25, 0.153], ["Br", "4c", 0.0708, 0.25, 0.3017], ["Br", "4c", 0.065, 0.25, 0.5232], ["Br", "4c", 0.0848, 0.25, 0.7985], ["Br", "4c", 0.3121, 0.25, 0.8766], ["Br", "4c", 0.4137, 0.25, 0.4223], ["Br", "8d", 0.2369, 0.0226, 0.1133]], "relaxed_in": "r²SCAN+rVV10", "starting_structure": "a measured one from the Crystallography Open Database"}, "values": {"conductivity_W_per_m_K": null}, "ground_state": {"method": "r²SCAN+rVV10", "program": "dft", "energy_above_hull_meV_per_atom": 0, "magnetic_order": "none"}, "notes_on_the_results": {"notes": ["The conductivity isn't settled, since at 300 K the calculated widths of its phonons are on average 10.4% of their frequencies, and we trust this perturbation theory only up to 8%. The fitted force constants give no imaginary phonon.", "Much of the heat would pass by tunnelling between modes, which this method overestimates in a crystal of weakly bound layers, chains or molecules. The solution itself came to 0.20 W/(m K), as a mean over directions. That and the figures below may be far off, and count as no values. In our tests, crystals that were too anharmonic mostly came out at 0.4 to 0.9 times their measured conductivities, but CuI at 4 times. The force constants were fitted to the forces in 46 randomly displaced supercells, with Born charges found by perturbation theory with r²SCAN.", "By direction, the solution came to 0.28 W/(m K) along a, 0.15 along b and 0.18 along c. The lowest isn't settled, since much of it is tunnelling between modes, which this method overestimates across weakly bound layers or chains. The middle principal value, 0.18, may be too high, since 75% of it is tunnelling between modes, which this method overestimates across weakly bound chains or molecules.", "The heat capacity is 1.21 MJ/(m³ K). In displacements as large as classical thermal motion's, the cubic forces are 20% of the harmonic ones. The strongest bonds set that figure, which says little of a loosely held atom. Over all the modes, most of which carry little heat, the phonons' widths are on average 10.4% of their frequencies. Four-phonon collisions make 25% of the scattering of those that carry the heat.", "Half of the heat is carried by phonons below 22 cm⁻¹, and nine tenths below 127, in a spectrum that reaches 478 and whose widest gap runs from 237 to 452. Half is carried by free paths of over 1.3 nm, in modes that hold 2.3% of the heat capacity. Half is carried by phonons that are faster than 0.84 km/s, and half by those that live longer than 1.5 ps. These medians follow whichever modes still carry the heat, so more scattering can raise them.", "By frequency, in steps of 25 cm⁻¹ from zero, the shares of the heat are 55, 21, 9, 2, 3, 3, 2, 0 and 2%, with 4% above 225. By branch, counted from the lowest at each wavevector, the first 6 carry 16, 17, 12, 4, 3 and 4%, and the other 90 together 44%.", "These are the 8 modes with the largest shares of the heat on this mesh of 147 wavevectors, each with its number of equivalent wavevectors, its frequency, speed and lifetime, and their joint share: branch 3 at q = (1/7, 0, 0), ×2, 12 cm⁻¹, 2.3 km/s, 9.2 ps, 5.1%; branch 3 at q = (1/7, 1/7, 0), ×4, 16 cm⁻¹, 1.7 km/s, 3.5 ps, 2.4%; branch 1 at q = (1/7, 1/7, 1/3), ×8, 10 cm⁻¹, 1.1 km/s, 3.5 ps, 2.1%; branch 1 at q = (1/7, 0, 1/3), ×4, 8 cm⁻¹, 1.1 km/s, 5.4 ps, 2.0%; branch 1 at q = (1/7, 0, 0), ×2, 5 cm⁻¹, 1.3 km/s, 11 ps, 1.9%; branch 3 at q = (0, 1/7, 0), ×2, 10 cm⁻¹, 1.5 km/s, 5.7 ps, 1.9%; branch 2 at q = (2/7, 0, 1/3), ×4, 13 cm⁻¹, 1.4 km/s, 4.1 ps, 1.7%; branch 2 at q = (1/7, 1/7, 0), ×4, 7 cm⁻¹, 1.1 km/s, 6.3 ps, 1.7%. The modes nearest Γ also stand for the longer waves that the mesh misses, so their shares, and those of the lowest frequencies, depend on the mesh. The four-phonon rates are sampled at random, so the lifetime and share of a mode that is scattered mostly that way can be far off.", "It would be 22% higher without four-phonon scattering, the same with one isotope of each element, and 1% lower by relaxation times, which treat every collision as resisting the flow. Tunnelling between modes gives 66% of it, or 0.13 W/(m K), which is left out of the shares of the heat above. Our own correction for the longest sound waves, which phono3py's mesh samples poorly, gives 3% of the conductivity. In grains of 100 nm, whose walls scatter every phonon, it is 0.20 W/(m K), or 100% as much. That includes 0.13 W/(m K) of tunnelling, which was calculated again with the walls' scattering added to the modes' widths. Of the heat in those grains, tunnelling aside, half is carried below 23 cm⁻¹ and nine tenths below 128, and the lowest three branches carry 43%. Tunnelling isn't calculated again for the mean values without four-phonon scattering and with one isotope of each element, but is held at 0.13 W/(m K).", "By the fitted force constants, the lowest optical mode at Γ is 15 cm⁻¹, with 99% of its kinetic energy on Br (43% on Br5 and 17% on Br1); and the lowest mode of the waves that double the cell, at q = (0, 0, 1/2), is 11 cm⁻¹, moving the atoms mostly along a, with 95% of its kinetic energy on Br (25% on Br6 and 17% on Br5). Under 40 cm⁻¹ the fit can be off by tens of cm⁻¹, and can hide a weak instability. A mode can be low because its atoms are heavy, so these shares needn't show which atom is held most loosely.", "At 300 K its phonons are strongly damped. Heat then also shifts their frequencies, which is left out, and can change the value by a third or more.", "A separate calculation of its harmonic spectrum, by frozen waves, found no imaginary mode at its own wavevectors.", "The remaining notes are on the crystal's structure and ground state.", "Its volume ends 6% smaller than in the measured structure from which it began. The calculation leaves out thermal and zero-point expansion."]}, "run_times": {"this_property": ["Drawing of randomly displaced supercells: 2 s on 4 vCPUs (AMD EPYC).", "r²SCAN+rVV10 single point, 50 runs: from 8 s (96 atoms, 2 k-points) to 71 s (160 atoms, 2×2×2 k-mesh) on 16 vCPUs, summing to 18 min.", "r²SCAN DFPT permittivity and Born charges with their ground state (32 atoms, 18 k-points, further k-points of its own for the field's response): 74 s on 16 vCPUs (Intel Xeon).", "phono3py and FourPhonon, phonon Boltzmann transport with three-phonon scattering and randomly sampled four-phonon processes, after a fit of force constants to given forces (32 atoms, 147 three-phonon q-points): 9.0 min on 16 vCPUs (AMD EPYC).", "Together these used 7.7 vCPU-hours."]}}